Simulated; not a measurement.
{"material": "amorphous SiO₂/largely crystalline HfO₂ with an oxide layer of 75% Dy and 25% Ca", "family": "dipole layers between amorphous silica and largely crystalline hafnia", "design": {"dopant": "Ca", "codopant": "Dy", "share": 75}, "added_cations_1e14_per_cm2": {"Ca": 1.81, "Dy": 5.44}, "method": "Learned potentials made this structure. NEP89 quenched the two films, and PET-MAD relaxed them, and then, with every mass set to 25 u, melted the middle of the stack at 5000 K, held it at 3200 K for 4.5 ps, cooled it to 1400 K in 9 ps and then to 100 K, and relaxed it. r²SCAN in our DFT code at 500 eV (PAW, Γ point, dipole correction) then relaxed it for up to 12 steps, towards 0.12 eV/Å. Atoms tagged 0 stayed where the potentials put them, and those tagged 2 moved as one body. The undoped stacks' and crystalline oxides' values were calculated beforehand in our DFT code, with the same PAW files. A threshold shift is the vacuum step of a blank, which is the same stack with a layer of HfO₂, less this stack's. The learned potential is poor for open 4f shells, so it melted Y in place of Dy, and only the DFT relaxation tells the two apart. There Dy is trivalent, with its 4f electrons held in the core, so their levels are left out of the gap.", "check_against_measurements": "This method missed its check: for six elements, differences between mean shifts were 0.32 V off, where 0.25 was allowed and predicting no change gives 0.44. That supports a large change's direction, and not its size. The other quantities are unchecked. No measured shift was compared for Ca. Measured with Dy alone, in other stacks: about −0.25 V from a 1 nm cap, of which an unknown share reached the interface (Van Elshocht et al., Journal of Vacuum Science and Technology B 27, 209, 2009).", "limits": "There is no silicon channel, gate metal or fixed charge, and the layer was put at the interface by hand. The potentials have no explicit long-range electrostatics. PET-MAD's energies favour large dipoles more than r²SCAN's do, so it probably exaggerates differences between layers. The slab's free faces can set its gap. The melt's height is fixed by an assumed volume for each oxide, which the added thickness mostly repeats.", "note": "This is one small glass. Its step scatters from glass to glass by 0.6 to 1.2 V, depending on the layer, so only the mean of many is a prediction. A state's shares are as our DFT code divides it among the atoms, and another division would give other shares.", "caution": "Some of these results are doubtful; see the notes after them.", "zero_of_the_shifts": "The blank only adds HfO₂ to HfO₂, which should shift nothing, yet its vacuum step lies 0.26 ± 0.05 V from that of the stack with no layer, for an unknown cause. So the zero of these shifts is unsure by about that much, and those from the blank were mostly more negative than the measured ones.", "threshold_shift_of_all_cells_V": {"mean": -0.595, "standard_error": 0.078, "cells": 128, "mean_from_the_stack_with_no_layer": -0.33}, "r2SCAN": {"vacuum_step_hafnia_less_silica_eV": -1.232, "slab_gap_eV": 3.874, "highest_filled_state_shares": {"Si": 0.01, "O": 0.96, "Hf": 0.02, "Dy": 0.01, "Ca": 0.0}, "lowest_empty_state_shares": {"Si": 0.0, "O": 0.41, "Hf": 0.57, "Dy": 0.01, "Ca": 0.0}, "threshold_shift_V": -0.241, "largest_force_left_eV_per_angstrom": 0.731, "dopants": {"Ca": {"effective_coordination_number": 4.3, "oxygen_bond_angstrom": 2.339, "share_of_its_oxygens_on_Si": 0.7, "share_of_its_oxygens_on_Hf": 0.5}, "Dy": {"effective_coordination_number": 4.84, "oxygen_bond_angstrom": 2.246, "share_of_its_oxygens_on_Si": 0.54, "share_of_its_oxygens_on_Hf": 0.54}}, "Si_O_Si_bridges": 40, "oxygens_on_one_Si": 16, "O_O_bonds": 0}, "structure_from_the_learned_potentials": {"cell_angstrom": [10.5, 10.5, 29.0], "elements": "Si Si O O O O O Si O O Si O O O Si O O O Si O O Si Si O O O O Si O O O O Si O Si O Si O Si O O O O O Si O Si Si Si O O Si Si O O O O O O Si O O O O O Si O Si Si O Si O O O O Hf O Hf Hf Hf O O O O O O Hf Hf Hf O O O Hf Hf Hf O O O O O Hf O O O O Hf Hf O O Hf O Hf O O O Hf Hf O O O Hf Hf O O Hf O Hf Hf O Hf O Hf O O O O O O O O O O O O Dy O Dy O Dy Ca O Ca Dy O O O O O O Dy Dy O O", "tags": "0001110101000000110010010001101100011110110111111000000001011011000101102221221221121121121221121121222211112222121212121211112221221111111122221111111111111111111", "positions_angstrom": [[7.484, 8.54, 6.132], [7.099, 0.85, 6.121], [1.597, 6.34, 5.79], [2.095, 7.766, 12.372], [4.139, 1.536, 10.1], [8.233, 9.835, 11.68], [4.735, 9.194, 8.799], [0.528, 4.167, 12.397], [6.748, 2.186, 5.254], [0.083, 8.768, 11.176], [2.865, 2.581, 6.257], [6.34, 3.605, 7.365], [8.898, 7.745, 6.179], [1.711, 3.65, 5.82], [1.023, 4.974, 6.431], [5.766, 0.5, 7.02], [1.031, 7.677, 17.97], [4.615, 4.358, 12.588], [5.43, 6.338, 5.896], [4.28, 2.982, 5.617], [7.165, 5.381, 13.18], [6.027, 9.98, 8.271], [9.657, 0.68, 7.951], [10.055, 4.606, 9.685], [5.428, 6.012, 7.511], [2.886, 7.628, 7.747], [1.308, 4.886, 8.033], [1.224, 1.869, 13.954], [2.011, 4.649, 11.981], [9.919, 5.189, 6.24], [6.414, 0.277, 9.65], [3.757, 4.184, 10.059], [6.574, 5.019, 8.148], [10.076, 2.051, 8.745], [5.82, 3.424, 5.824], [0.148, 6.713, 14.965], [5.301, 0.622, 10.869], [1.327, 1.472, 15.529], [3.59, 5.017, 11.473], [6.456, 7.503, 5.466], [2.45, 8.868, 10.075], [1.284, 6.514, 10.232], [7.07, 8.876, 7.68], [0.474, 3.423, 13.862], [5.6, 5.146, 13.737], [6.7, 4.856, 9.734], [7.741, 9.346, 13.297], [1.484, 7.948, 10.923], [9.087, 9.069, 10.477], [3.097, 2.569, 7.856], [2.08, 8.963, 5.66], [1.762, 10.338, 6.491], [2.645, 7.499, 6.142], [8.332, 1.097, 7.14], [2.472, 10.2, 7.935], [7.482, 9.965, 5.32], [10.321, 6.966, 8.19], [9.87, 5.288, 12.48], [4.007, 6.961, 5.453], [0.508, 5.798, 9.064], [6.235, 8.768, 13.479], [2.395, 1.121, 5.736], [9.376, 10.081, 9.184], [1.715, 2.697, 9.956], [0.201, 0.15, 6.82], [9.241, 6.435, 7.069], [7.943, 5.784, 7.76], [0.172, 3.037, 9.855], [3.154, 8.936, 8.668], [8.413, 7.644, 10.27], [3.26, 2.738, 9.472], [5.884, 4.93, 5.168], [5.652, 4.208, 21.816], [5.655, 7.709, 21.809], [8.18, 0.715, 22.01], [0.074, 7.665, 19.783], [8.177, 7.713, 22.007], [4.396, 0.708, 23.393], [8.294, 9.817, 18.517], [9.646, 4.211, 23.405], [2.926, 7.705, 22.0], [0.598, 9.36, 15.678], [4.305, 2.254, 19.345], [0.405, 0.721, 21.812], [3.76, 8.817, 16.747], [1.488, 5.924, 20.129], [4.397, 4.206, 23.398], [2.786, 10.372, 15.819], [2.892, 8.622, 18.506], [5.686, 2.46, 23.773], [9.427, 5.933, 19.992], [0.401, 4.209, 21.822], [9.646, 7.712, 23.394], [8.046, 2.653, 17.784], [7.981, 5.918, 18.439], [3.246, 2.454, 23.828], [1.716, 9.29, 20.168], [3.095, 9.219, 14.128], [0.437, 9.463, 23.756], [3.938, 6.991, 19.106], [1.814, 9.459, 22.289], [0.404, 7.707, 21.811], [2.93, 0.712, 22.002], [3.247, 9.456, 23.814], [9.424, 4.002, 18.395], [0.759, 0.583, 19.386], [5.56, 0.847, 19.654], [4.304, 0.97, 15.501], [8.496, 5.966, 23.826], [9.649, 0.712, 23.396], [5.656, 0.719, 21.814], [1.81, 2.459, 22.302], [9.818, 9.663, 19.828], [5.685, 9.46, 23.76], [6.973, 9.467, 20.106], [7.062, 5.961, 22.298], [10.02, 7.808, 16.532], [8.177, 4.212, 22.019], [4.49, 9.584, 19.411], [3.247, 5.961, 23.824], [5.626, 7.803, 19.657], [7.064, 9.463, 22.297], [6.876, 2.479, 20.163], [8.874, 8.284, 13.703], [4.24, 8.236, 12.766], [8.626, 2.722, 15.931], [4.394, 7.706, 23.388], [1.809, 5.956, 22.301], [8.498, 9.462, 23.825], [0.289, 4.375, 19.817], [0.436, 5.963, 23.772], [7.062, 2.462, 22.304], [6.797, 4.254, 17.976], [4.645, 9.788, 11.537], [6.911, 0.841, 18.071], [5.671, 3.945, 14.792], [6.673, 6.006, 20.13], [9.573, 1.037, 18.144], [1.992, 0.036, 17.912], [2.629, 1.957, 13.229], [8.498, 2.461, 23.832], [5.685, 5.96, 23.765], [0.438, 2.458, 23.775], [2.926, 4.208, 22.016], [8.029, 5.754, 11.149], [4.064, 6.558, 11.433], [0.581, 8.578, 13.682], [0.063, 0.81, 13.447], [5.349, 4.077, 19.629], [5.721, 8.047, 15.824], [9.013, 7.79, 18.47], [8.437, 1.496, 12.311], [9.595, 0.648, 15.599], [8.604, 9.369, 16.567], [8.61, 6.164, 16.493], [6.035, 1.503, 12.023], [6.548, 7.468, 17.928], [1.184, 2.507, 20.007], [10.244, 2.936, 11.443], [4.725, 2.198, 13.814], [9.126, 5.102, 14.705], [4.93, 6.594, 14.126], [7.928, 0.268, 14.077]]}, "structure_after_r2SCAN": {"cell_angstrom": [10.5, 10.5, 29.0], "elements": "Si Si O O O O O Si O O Si O O O Si O O O Si O O Si Si O O O O Si O O O O Si O Si O Si O Si O O O O O Si O Si Si Si O O Si Si O O O O O O Si O O O O O Si O Si Si O Si O O O O Hf O Hf Hf Hf O O O O O O Hf Hf Hf O O O Hf Hf Hf O O O O O Hf O O O O Hf Hf O O Hf O Hf O O O Hf Hf O O O Hf Hf O O Hf O Hf Hf O Hf O Hf O O O O O O O O O O O O Dy O Dy O Dy Ca O Ca Dy O O O O O O Dy Dy O O", "tags": "0001110101000000110010010001101100011110110111111000000001011011000101102221221221121121121221121121222211112222121212121211112221221111111122221111111111111111111", "positions_angstrom": [[7.484, 8.54, 6.132], [7.099, 0.85, 6.121], [1.597, 6.34, 5.79], [2.082, 7.81, 12.371], [4.085, 1.469, 10.095], [8.173, 9.703, 11.544], [4.735, 9.194, 8.799], [0.516, 4.111, 12.461], [6.748, 2.186, 5.254], [0.028, 8.658, 11.097], [2.865, 2.581, 6.257], [6.34, 3.605, 7.365], [8.898, 7.745, 6.179], [1.711, 3.65, 5.82], [1.023, 4.974, 6.431], [5.766, 0.5, 7.02], [0.762, 7.338, 17.922], [4.55, 4.139, 12.549], [5.43, 6.338, 5.896], [4.28, 2.982, 5.617], [7.142, 4.972, 13.154], [6.027, 9.98, 8.271], [9.657, 0.68, 7.951], [10.055, 4.611, 9.692], [5.428, 6.012, 7.511], [2.886, 7.628, 7.747], [1.308, 4.886, 8.033], [1.029, 1.741, 13.919], [1.994, 4.582, 12.013], [9.919, 5.189, 6.24], [6.39, 0.28, 9.653], [3.721, 4.11, 10.028], [6.574, 5.019, 8.148], [10.076, 2.051, 8.745], [5.82, 3.424, 5.824], [-0.072, 6.023, 15.17], [5.237, 0.551, 10.853], [1.15, 1.081, 15.414], [3.562, 4.877, 11.46], [6.456, 7.503, 5.466], [2.447, 8.882, 10.07], [1.32, 6.508, 10.23], [7.07, 8.876, 7.68], [0.468, 3.37, 13.926], [5.56, 4.852, 13.704], [6.717, 4.87, 9.742], [7.699, 9.006, 13.047], [1.481, 7.968, 10.908], [9.073, 8.971, 10.363], [3.097, 2.569, 7.856], [2.08, 8.963, 5.66], [1.762, 10.338, 6.491], [2.645, 7.499, 6.142], [8.332, 1.097, 7.14], [2.472, 10.2, 7.935], [7.482, 9.965, 5.32], [10.321, 6.966, 8.19], [9.96, 5.336, 12.562], [4.007, 6.961, 5.453], [0.513, 5.802, 9.072], [6.21, 8.432, 13.174], [2.395, 1.121, 5.736], [9.372, 10.041, 9.129], [1.68, 2.636, 9.982], [0.201, 0.15, 6.82], [9.241, 6.435, 7.069], [7.943, 5.784, 7.76], [0.148, 3.034, 9.88], [3.154, 8.936, 8.668], [8.387, 7.553, 10.127], [3.216, 2.671, 9.467], [5.884, 4.93, 5.168], [5.351, 3.862, 21.745], [5.353, 7.363, 21.738], [7.878, 0.369, 21.939], [-0.223, 7.307, 19.726], [7.875, 7.367, 21.936], [4.094, 0.362, 23.322], [8.01, 9.447, 18.41], [9.344, 3.865, 23.334], [2.624, 7.359, 21.929], [0.336, 8.766, 15.279], [4.036, 1.877, 19.239], [0.104, 0.375, 21.741], [3.523, 8.571, 16.776], [1.191, 5.588, 20.064], [4.096, 3.86, 23.328], [2.659, 10.051, 15.696], [2.602, 8.312, 18.481], [5.384, 2.114, 23.702], [9.141, 5.561, 19.905], [0.1, 3.863, 21.751], [9.344, 7.366, 23.323], [7.811, 2.271, 17.651], [7.669, 5.567, 18.378], [2.945, 2.108, 23.757], [1.41, 8.964, 20.103], [3.529, 8.897, 14.246], [0.136, 9.117, 23.685], [3.636, 6.672, 19.04], [1.512, 9.113, 22.218], [0.102, 7.361, 21.74], [2.628, 0.366, 21.932], [2.945, 9.11, 23.743], [9.155, 3.602, 18.334], [0.45, 0.237, 19.302], [5.298, 0.493, 19.582], [4.084, 0.788, 15.55], [8.194, 5.621, 23.756], [9.348, 0.366, 23.326], [5.355, 0.373, 21.743], [1.508, 2.113, 22.231], [9.514, 9.307, 19.731], [5.384, 9.114, 23.69], [6.694, 9.124, 20.026], [6.76, 5.615, 22.228], [9.776, 7.392, 16.517], [7.876, 3.866, 21.948], [4.188, 9.254, 19.402], [2.946, 5.615, 23.754], [5.33, 7.468, 19.585], [6.763, 9.117, 22.226], [6.578, 2.123, 20.107], [8.676, 7.732, 13.244], [4.281, 8.069, 12.634], [8.457, 2.422, 15.802], [4.093, 7.36, 23.318], [1.508, 5.61, 22.23], [8.197, 9.116, 23.754], [0.025, 4.02, 19.739], [0.134, 5.617, 23.702], [6.76, 2.116, 22.233], [6.549, 3.868, 17.912], [4.576, 9.711, 11.471], [6.642, 0.484, 17.982], [5.572, 3.653, 14.771], [6.374, 5.665, 20.045], [9.282, 0.688, 18.043], [1.607, -0.335, 17.787], [2.45, 1.774, 13.209], [8.196, 2.115, 23.762], [5.384, 5.614, 23.694], [0.136, 2.112, 23.705], [2.624, 3.862, 21.945], [8.033, 5.748, 11.199], [4.033, 6.404, 11.391], [0.253, 7.389, 13.578], [-0.285, 0.963, 13.381], [5.082, 3.697, 19.542], [5.366, 7.843, 15.699], [8.736, 7.416, 18.399], [8.274, 1.336, 12.336], [9.518, 0.205, 15.452], [8.453, 8.994, 16.477], [8.288, 5.808, 16.441], [5.933, 1.378, 12.07], [6.272, 7.187, 17.855], [0.898, 2.151, 19.944], [10.196, 2.968, 11.469], [4.541, 1.962, 13.815], [8.811, 4.53, 14.805], [4.936, 6.301, 14.073], [7.889, -0.202, 13.998]]}, "notes_on_the_results": {"known_limit": "Where our DFT code holds a lanthanide's 4f shell in the core, it uses pslibrary's PAW files with an added f projector. That projector was set by agreement with VASP, so a repeat in VASP isn't wholly independent. "}, "run_times": ["melt and quench of 2 cells with the learned potential PET-MAD, 64 runs (163 atoms): 2,611 to 8,496 s each on 4 vCPUs (AMD EPYC, Intel Xeon).", "r²SCAN relaxation in our DFT code, 128 runs (163 atoms): 133 to 1,072 s each on 16 vCPUs (AMD EPYC, Intel Xeon).", "HSE06 single point in our DFT code, 4 runs (163 atoms): 507 to 1,267 s each on 16 vCPUs (AMD EPYC, Intel Xeon)."]}